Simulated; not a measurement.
{"formula": "Ta5Ru6Al", "space_group": "Immm", "property": "optical response and colour of a metal", "method": {"name": "r²SCAN", "program": "dft", "known_error": "In our tests on 21 metals, its reflectance near 633 nm missed the measured one by 4 percentage points in the median, but by 19 to 28 in copper, TiN and AuAl₂, and in an earlier test by 38 in VN."}, "notes": ["The spectrum is that of independent particles, without local fields or spin–orbit coupling. The free electrons' damping isn't calculated, but taken as 0.1 eV. The transitions between bands are smeared by 0.1 eV, and their lifetimes, which would smooth peaks and dips, are left out.", "A reflectance is a flat surface's at normal incidence, and the colour is that of its mirror reflection in daylight. They and ε are means over polarisations. The film is free-standing and has that mean ε, and the sunlight is AM1.5G. The sphere is far smaller than the wavelength, and a value for a range is a mean over photon energy.", "The lowest plasmon is taken as the first energy at which ε₁ rises through zero with an ε₂ under 2, or under 5 if that zero is sharp. The strongest peak of energy loss can lie far higher. Over 8 eV ε₁ often grazes zero, so the plasmon can be many eV wide, and another zero could have counted. Its energy hasn't been tested against measurement."], "values": {"unscreened_plasma_energy_of_free_electrons_eV": 3.46, "least_unscreened_plasma_energy_over_polarisations_eV": 2.9, "polarisation_of_plasmon_and_onset": "along b", "lowest_plasmon_eV": 23.53, "interband_onset_eV": null, "reflectance_percent": {"450 nm": 54, "550 nm": 53, "633 nm": 55, "650 nm": 55}, "permittivity_at_633_nm": {"ε1": 12, "ε2": 30}, "interband_ε2": {"0.5 eV": 54, "0.75 eV": 34, "1 eV": 38, "1.25 eV": 31, "1.5 eV": 26, "2 eV": 30, "3 eV": 25, "5 eV": 16}, "colour_CIELAB": {"L*": 78, "a*": 2, "b*": 0, "C*": 2}, "sunlight_absorbed_by_an_opaque_piece_percent": 44, "daylight_through_a_10_nm_film_percent": 17, "width_of_hyperbolic_range_eV": 0.0, "absorption_of_a_small_sphere_in_water_um2_per_um3": {"400 to 700 nm": 8.1, "700 to 1350 nm": 4.0}, "mean_interband_ε2_from_800_to_2500_nm": 35}, "structure": {"cell": {"a": 4.332, "b": 6.559, "c": 12.923}, "sites": [["Ta", "2a", 0, 0, 0], ["Ta", "4i", 0, 0, 0.331], ["Ta", "4j", 0.5, 0, 0.1543], ["Ru", "4h", 0, 0.2288, 0.5], ["Ru", "8l", 0, 0.2615, 0.1677], ["Al", "2d", 0.5, 0, 0.5]], "relaxed_in": "r²SCAN", "starting_structure": "a calculated one from the Alexandria database"}, "ground_state": {"method": "r²SCAN", "program": "dft", "energy_above_hull_meV_per_atom": 61, "magnetic_order": "none"}, "notes_on_the_results": {"notes": ["The free electrons' plasma energy is 3.46 eV (2.9 along a, 4.4 along b and 2.9 along c). The plasmon is given for light polarised along b, where the crystal conducts best. That polarisation's ε₁ first rises through zero at 1.09 eV, but with an ε₂ of 25 that is too damped to count as a plasmon. The lowest zero that is sharp, or has little loss, is the plasmon at 23.53 eV.", "For light polarised along b, the ε₂ of the transitions between bands is already over 1 at 0.3 eV, the lowest energy that is looked at, so no onset is given. A clear window, in which it stays under 1 just above the plasmon, is looked for only where the plasmon lies under 5 eV.", "At 633 nm, by axis, ε is 10 + 31i along a, 11 + 20i along b and 14 + 39i along c. Depending on the polarisation, it reflects 57% along a, 48% along b and 60% along c, a contrast of 12 points.", "The absorption of a small sphere of it in water has no strong, clear peak between 0.5 and 5 eV, but rises to 33 μm² per μm³ by 5 eV. The sphere's plasmon needs ε₁ near −3.5 and a small ε₂.", "From 3.45 eV to 4.27 eV, ε₁ is negative for one polarisation and positive for another, and that is the widest of several such stretches. But to count as hyperbolic it has to be larger in size than ε₂ in both, and no such range is 0.05 eV wide. Within that stretch it comes nearest at 3.71 eV, where ε is −1.7 + 22i along a, 3.0 + 23i along b and −2.7 + 21i along c."]}, "run_times": {"this_property": ["r²SCAN single point with independent-particle optics (12 atoms, 320 k-points, 160-point k-mesh for the optics, 196 bands, k·p interpolation between the k-points): 3.0 min on 4 vCPUs (AMD EPYC)."]}}